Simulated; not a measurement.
{"material": "amorphous ZrO₂", "defect": "Mg in place of Zr", "method": "These results are calculated by density functional theory, in the hybrid HSE06 unless a key names another functional. The film is modelled by 6 periodic cells, with no surface, which were chosen from 12 for a low energy and a wide gap. First the learned potential PET-MAD-S 1.6 quenched them from the melt at about 70 K/ps, with springs to keep hot anions from pairing. r²SCAN then aged each by keeping whichever of over 100 local disturbances lowered it, and r²SCAN+rVV10 relaxed it to zero stress. Plain r²SCAN then relaxed its atoms once more. Each site is a random Zr atom of a cell. The film only relaxes about the defect, and isn't melted or annealed with it, so an impurity that was there during growth may be bonded otherwise. Our plane-wave PAW DFT code relaxed each charge at fixed volume and spin, first in r²SCAN (500 eV) from distorted starts and from the neighbouring charges' structures, and then in HSE06 (450 eV) from the best of those, at Γ. Spin–orbit coupling and zero-point motion are left out. Charged cells have Kumagai and Oba's correction, and vertical levels that of Gake et al., both in our own code, with the film's dielectric constants from perturbation theory in r²SCAN, at Γ in one to three of its cells.", "known_error": "In our tests, mostly on vacancies, H and main-group guests in oxides and nitrides, a site's thermodynamic level in HSE06 moved by 0.05 eV in VASP at the same structures (root mean square), by 0.2 in a cell four times as large, and by 0.2 with 60% more starts, which moved a mean of six sites by 0.1. Most hardly moved, and a few by 1 eV or more. Those starts moved HSE06's vertical levels by 0.4 eV, and formation energies in both HSE06 and r²SCAN by 0.2, apart from two sites in Si₃N₄. Where we compared them, HSE06's gaps of such cells lay from about 1.5 eV under measured ones (SiO₂ and AlN) to about 1 over (Nb₂O₅), so whether a level near an edge is in a real film's gap isn't settled.", "check_against_measurements": "In HSE06, eleven vertical levels in amorphous oxides were 0.9 eV from measured absorption, photoemission and detrapping energies (root mean square), which misses our bar of 0.6, though an absorption also has the attraction that these leave out. The error in a change was 1.2 eV, against 2.1 for predicting none. HSE06's thermodynamic levels in two silicate glasses failed against redox potentials in melts: under 80% of pairs were in order, and changes were worse than predicting none. A melt compensates each charge and these cells don't, and the errors follow the defect's charge, by about 1 eV for each unit.", "definitions": "A level is the Fermi level at which two relaxed charges are equal in energy, whatever barrier lies between them. A vertical level keeps the atoms of its first charge, and has no attraction between electron and hole. Each method's edges are its own highest filled and lowest empty levels of the same cell with nothing added. They can be tail states, and they and the film's own traps can lie on the miscoordinated atoms that a fast quench leaves. U is the level at which a charge gains an electron less that at which it loses one. It is given only at sites where every carrier is on or beside the defect, and the spin on the Mg changes in both steps with no bond between anions made or broken, so its mean needn't be the difference of the mean levels. A carrier counts as spread if under about half of it lies in a sphere of 15 atoms' volume. So small a cell can't hold a shallow, hydrogen-like state. A state with no unpaired electron is spin-restricted. Each method has its own state of each charge, which is the lowest that it found, except that one with a spread carrier has to be 0.7 eV lower to count, and one with a carrier trapped elsewhere 0.5 eV. Charges that weren't tried can be lower, as the film itself can trap further carriers. A bond is any contact within 0.45 Å of the covalent radii's sum that no third atom bridges at over 80°. Formation energies have the Fermi level at the method's own valence edge, and exchange atoms with hcp Mg and ω-Zr. They leave out what the glass itself gained, where undoing the defect shows a gain. If the Mg held all the change, its formal valence would be the charge plus 4. An atom's spin or share is that in its Voronoi cell.", "charges_tried": ["0", "−1", "−2"], "site": "2 of 6", "place_angstrom": [4.7, 10.61, 1.38], "bonds_of_the_Zr_that_was_there_in_r2scan": "O at 2.02, O at 2.03, O at 2.04, O at 2.16, O at 2.17, O at 2.22 Å", "the_host_cells_atoms_by_number_of_bonds_in_r2scan": {"O": {"2": 3, "3": 43, "4": 26}, "Zr": {"5": 1, "6": 15, "7": 16, "8": 4}}, "structure_before_relaxing_made_from_the_r2scan_host": {"lattice_angstrom": [[10.861, 0.151, -0.11], [0.15, 10.76, 0.045], [-0.113, 0.045, 11.464]], "positions_angstrom": {"O1": [0.73, 4.31, 7.29], "O2": [6.19, 6.11, 2.67], "O3": [8.78, 1.59, 7.95], "O4": [4.35, 8.71, 2.46], "O5": [4.2, 3.57, 3.59], "O6": [9.13, 3.8, 9.23], "O7": [7.6, 9.47, 9.8], "O8": [1.07, 7.69, 3.89], "O9": [5.86, 8.81, 6.15], "O10": [7.68, 1.45, 10.52], "O11": [7.83, 4.8, 4.19], "O12": [6.76, 4.52, 10.33], "O13": [4.13, 9.44, 11.27], "O14": [4.54, 1.29, 11.32], "O15": [1.92, 7.58, 10.97], "O16": [0.41, 2.26, 9.18], "O17": [2.06, 2.89, 0.31], "O18": [6.11, 3.83, 1.19], "O19": [1.89, 5.22, 5.14], "O20": [6.24, 3.5, 5.52], "O21": [0.19, 0.56, 0.43], "O22": [4.6, 7.07, 7.99], "O23": [7.41, 7.14, 4.8], "O24": [0.77, 10.2, 3.79], "O25": [3.66, 10.44, 4.67], "O26": [0.07, 10.2, 6.84], "O27": [3.08, 10.4, 7.68], "O28": [3.69, 4.33, 6.91], "O29": [3.76, 1.9, 5.94], "O30": [10.2, -0.07, 9.42], "O31": [2.92, 2.02, 8.66], "O32": [1.68, 2.32, 4.25], "O33": [6.6, 6.89, 9.81], "O34": [0.8, 1.76, 6.66], "O35": [5.22, 6.02, 5.3], "O36": [10.17, 5.62, 4.28], "O37": [10.24, 1.79, 2.98], "O38": [8.07, 9.63, 7.39], "O39": [2.84, 6.3, 2.16], "O40": [9.06, 10.29, 1.9], "O41": [8.75, 6.04, 10.92], "O42": [6.71, 9.46, 3.83], "O43": [2.85, 5.44, 9.22], "O44": [2.15, 10.86, 10.16], "O45": [7.63, 2.49, 3.04], "O46": [9.8, 7.99, 6.16], "O47": [0.65, 5.04, 10.47], "O48": [8.58, 4.92, 1.79], "O49": [0.96, 8.74, 9.03], "O50": [7.55, 6.92, 7.42], "O51": [1.6, 6.89, 7.17], "O52": [6.26, 4.65, 7.89], "O53": [5.37, 1.07, 2.92], "O54": [9.03, 4.99, 6.86], "O55": [10.57, 6.73, 1.85], "O56": [10.1, 6.87, 8.51], "O57": [10.09, 3.06, 0.39], "O58": [6.09, 0.96, 6.67], "O59": [9.24, 8.35, 3.64], "O60": [0.41, 4.04, 2.4], "O61": [6.71, 10.44, 1.16], "O62": [7.72, 7.58, 1.28], "O63": [10.16, 8.82, 0.2], "O64": [8.83, 10.87, 4.72], "O65": [4.8, 6.33, 11.43], "O66": [9.67, 2.81, 5.3], "O67": [4.3, 3.73, 10.22], "O68": [3.55, 7.81, 4.91], "O69": [1.77, 8.99, 1.58], "O70": [2.76, 0.76, 2.15], "O71": [5.67, 1.89, 8.96], "O72": [5.43, 10.08, 8.53], "Zr73": [6.92, 5.76, 0.53], "Zr74": [5.48, 7.71, 4.08], "Zr75": [2.1, 3.29, 6.04], "Zr76": [3.45, 6.35, 6.39], "Zr77": [9.7, 1.86, 10.3], "Zr78": [2.2, 3.52, 9.95], "Zr79": [5.98, 2.73, 10.94], "Zr80": [10.01, 8.99, 7.95], "Zr81": [4.66, 10.47, 6.44], "Zr82": [8.51, 6.56, 3.11], "Zr83": [-0.11, 6.03, 6.3], "Zr84": [7.44, 0.43, 2.96], "Zr85": [0.94, 1.93, 1.68], "Zr86": [8.24, 5.58, 8.99], "Zr87": [4.92, 5.52, 9.45], "Zr88": [8.14, 9.26, 0.3], "Zr89": [8.09, 9.03, 5.37], "Zr90": [9.41, 3.56, 3.41], "Zr91": [6.38, 8.25, 8.31], "Zr92": [7.22, 0.53, 8.55], "Zr93": [1.25, 6.65, 9.27], "Zr94": [5.25, 2.88, 7.09], "Zr95": [7.05, 5.39, 6.02], "Zr96": [2.51, 9.1, 3.61], "Zr97": [10.63, 8.91, 2.32], "Zr98": [10.33, 5.08, 0.46], "Zr99": [10.6, 0.93, 4.9], "Zr100": [3.9, 0.38, 9.58], "Zr101": [9.94, 3.18, 7.4], "Zr102": [0.9, 9.53, 11.03], "Zr103": [3.56, 7.54, 0.77], "Zr104": [1.12, 0.43, 8.23], "Zr105": [6.09, 3.96, 3.24], "Zr106": [1.28, 5.77, 3.23], "Zr107": [3.61, 1.68, 3.81], "Mg108": [4.7, 10.61, 1.38]}}, "gap_in_hse06_ev": 5.35, "gap_in_r2scan_ev": 4.2, "levels": [{"charges": "0/−1", "above_valence_edge_in_hse06_ev": 2.33, "below_conduction_edge_in_hse06_ev": 3.01, "above_valence_edge_in_r2scan_ev": 1.38, "notes_on_hse06": ["Here the spin changes on the atoms beside the Mg, and hardly on the Mg itself."]}, {"charges": "−1/−2", "above_valence_edge_in_hse06_ev": 1.12, "below_conduction_edge_in_hse06_ev": 4.23, "above_valence_edge_in_r2scan_ev": 0.4, "notes_on_hse06": ["Here the spin changes on the atoms beside the Mg, and hardly on the Mg itself."]}, {"charges": "0/−2", "above_valence_edge_in_hse06_ev": 1.73, "below_conduction_edge_in_hse06_ev": 3.62, "above_valence_edge_in_r2scan_ev": 0.89}], "vertical_levels": [{"from_charge": "−1", "to_charge": "−2", "above_valence_edge_in_hse06_ev": 3.06, "below_conduction_edge_in_hse06_ev": 2.29}], "states_in_hse06": [{"charge": "0", "unpaired_electrons": 0, "carriers": "on or beside the defect", "lowest_of_the_charges_tried_at_fermi_levels": "below 1.73 eV", "formation_energy_in_r2scan_ev": 5.81, "bonds_of_the_added_Mg": "O at 1.99, O at 2.01, O at 2.10, O at 2.14, O at 2.15, O at 2.32 Å", "new_bonds_between_anions": ["O13–O61 at 1.45 Å"], "other_minima": [{"uncorrected_energy_over_this_in_hse06_ev": 0.7, "unpaired_electrons": 0}, {"uncorrected_energy_over_this_in_hse06_ev": 0.83, "unpaired_electrons": 0}], "unpaired_electrons_tried_in_either_method": [0, 2], "starts": {"HSE06": 5, "r²SCAN": 23}, "largest_force_ev_per_angstrom": 0.033, "relaxed_positions_of_atoms_that_moved_over_0.15_angstrom": {"O7": [8.0, 9.31, 9.57], "O8": [1.2, 7.65, 3.76], "O13": [4.42, 9.34, 11.17], "O38": [8.01, 9.73, 7.25], "O39": [2.75, 6.09, 1.99], "O40": [8.14, 10.6, 1.45], "O44": [2.26, 10.68, 10.19], "O49": [0.81, 8.69, 9.08], "O53": [5.4, 0.96, 2.75], "O59": [9.2, 8.47, 3.52], "O61": [5.88, 9.42, 0.21], "O63": [10.06, 8.94, 0.37], "Zr80": [9.85, 9.01, 8.07], "Zr84": [7.33, 0.52, 3.08], "Zr88": [7.97, 9.13, 0.16], "Zr97": [10.74, 8.73, 2.34]}}, {"charge": "−1", "unpaired_electrons": 1, "carriers": "on or beside the defect", "formation_energy_in_r2scan_ev": 7.2, "correction_included_in_hse06_ev": 0.24, "bonds_of_the_added_Mg": "O at 1.98, O at 2.00, O at 2.10, O at 2.16, O at 2.20, O at 2.48 Å", "atoms_with_most_spin": [{"atom": "O13", "spin": 0.9, "from_the_added_atom_angstrom": 2.2, "bonds": "Mg at 2.16, Zr at 2.36, Zr at 2.39 Å"}], "other_minima": [{"uncorrected_energy_over_this_in_hse06_ev": -0.17, "unpaired_electrons": 1, "carriers": "some trapped elsewhere in the film"}, {"uncorrected_energy_over_this_in_hse06_ev": 0.29, "unpaired_electrons": 1}, {"uncorrected_energy_over_this_in_hse06_ev": 2.42, "unpaired_electrons": 1, "carriers": "some trapped elsewhere in the film"}], "unpaired_electrons_tried_in_either_method": [1], "starts": {"HSE06": 5, "r²SCAN": 12}, "largest_force_ev_per_angstrom": 0.038, "relaxed_positions_of_atoms_that_moved_over_0.15_angstrom": {"O4": [4.29, 8.56, 2.48], "O32": [1.81, 2.53, 4.22], "O39": [2.72, 6.1, 2.02]}}, {"charge": "−2", "unpaired_electrons": 0, "lowest_of_the_charges_tried_at_fermi_levels": "above 1.73 eV", "formation_energy_in_r2scan_ev": 7.6, "correction_included_in_hse06_ev": 0.56, "bonds_of_the_added_Mg": "O at 1.99, O at 2.00, O at 2.13, O at 2.15, O at 2.28 Å", "other_minima": [{"uncorrected_energy_over_this_in_hse06_ev": 0.16, "unpaired_electrons": 0}], "unpaired_electrons_tried_in_either_method": [0], "starts": {"HSE06": 3, "r²SCAN": 8}, "largest_force_ev_per_angstrom": 0.024, "relaxed_positions_of_atoms_that_moved_over_0.15_angstrom": {"O2": [6.23, 6.4, 2.6], "O11": [7.71, 4.72, 4.06], "O26": [0.22, 10.18, 6.85], "O27": [3.15, 10.53, 7.8], "O31": [2.63, 2.38, 8.25], "O32": [1.73, 2.34, 4.51], "O34": [0.62, 1.78, 6.69], "O37": [10.43, 1.85, 3.01], "O45": [7.86, 2.35, 2.94], "O53": [5.53, 1.37, 3.18], "O62": [7.84, 7.56, 1.17], "Zr75": [2.14, 3.23, 6.3], "Zr100": [3.97, 0.06, 9.84], "Zr105": [6.11, 3.46, 3.27]}}]}